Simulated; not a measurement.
{"formula": "SrAu2", "space_group": "Imma", "property": "phonon-limited electrical resistivity", "method": {"name": "Harmonic phonons and their coupling to the electrons by linear response in PBEsol, with spin–orbit coupling, and then the Boltzmann equation, whose result our own script scales to the converged plasma energy", "program": "dft", "known_error": "In our tests on 16 heavy metals it gave 0.6 to 1.3 times the measured resistivities, and typically 0.85 times."}, "notes": ["The mesh of phonons stands for a supercell 12 Å wide. The electrons' smearing of 0.4 eV, with which the phonons were calculated, can hide a weak charge-density wave. For the sums over the Fermi surface, the phonons and their coupling were interpolated onto a much denser mesh.", "The resistivity that is given without an axis is the inverse of the conductivity's mean over directions, the mean free path is a mean too, and the plasma energy a root mean square.", "In our tests on 19 superconductors, which were without spin–orbit coupling, λ in PBEsol missed the value inferred from experiment by a factor of 1.4 on average.", "It's in PBEsol since we don't run r²SCAN's linear response with spin–orbit coupling."], "caution": "Some of these results are doubtful; see the notes after them.", "values": {"resistivity_300K_microohm_cm": 14, "resistivity_by_axis_300K_microohm_cm": {"a": 10, "b": 19, "c": 13}, "resistivity_rise_300K_percent_per_K": 0.34, "resistivity_77K_microohm_cm": 3.0, "resistivity_of_8nm_wire_along_best_of_three_axes_300K_microohm_cm": 24, "current_weighted_mean_free_path_300K_nm": 15, "drude_lifetime_300K_fs": 18, "electronic_thermal_conductivity_by_wiedemann_franz_300K_W_per_m_K": 54, "plasma_energy_eV": 4.5, "plasma_energy_by_axis_eV": {"a": 5.0, "b": 3.9, "c": 4.5}, "root_mean_square_fermi_speed_1e6_m_per_s": 0.76, "states_of_both_spins_at_fermi_level_per_eV_per_atom": 0.32, "electron_phonon_coupling_lambda": 0.24, "transport_electron_phonon_coupling": 0.24, "phonon_energy_below_which_half_of_the_transport_coupling_lies_meV": 6.8, "phonon_energy_below_which_half_of_the_resistivity_at_77K_lies_meV": 6.6}, "structure": {"cell": {"a": 4.761, "b": 7.549, "c": 8.247}, "sites": [["Sr", "4e", 0, 0.25, 0.0365], ["Au", "8h", 0, 0.0418, 0.6638]], "relaxed_in": "r²SCAN", "starting_structure": "a measured one from the Crystallography Open Database"}, "ground_state": {"method": "r²SCAN", "program": "dft", "energy_above_hull_meV_per_atom": 0, "magnetic_order": "none"}, "notes_on_the_results": {"notes": ["The values aren't for the structure given, but for the one to which it relaxes again in PBEsol without spin–orbit coupling, where its volume is 3.8% smaller.", "In μΩ cm, the resistivity is 1207 times the transport coupling, λ_tr, over the square of the plasma energy in eV, times 0.99 for how fully 300 K excites the phonons, and times 0.97 for the rest: the current favours the states that scatter least, and the bands change within kT of the Fermi level. The rise with temperature and the value at 77 K are by Ziman's formula, which at 77 K lay 10 to 80% above the full Boltzmann equation in our tests.", "The wire is a square one along a, the best of three directions at right angles, whose walls scatter every electron diffusely. Wires in other directions may differ: in our two tests on cubic metals, they gave up to 7% more in NiAl, and about twice as much in ReO₃.", "The mean free path isn't scaled to the converged plasma energy, and its convergence with the mesh for the Fermi surface wasn't checked. With an eighth of the points on the mesh for the Fermi surface, the resistivity comes out within 1%, and the wire's differs by 1%. The full mesh's density of states is within 3% of the converged one. The phonons' own mesh wasn't refined. At q = (0, 0.5, 0.5) and q = (0.5, 0, 0.5) in the reciprocal axes of the cell that is given, where a distortion would double the primitive cell, the phonons are merely interpolated, so an instability there could be missed."]}, "run_times": {"this_property": ["PBEsol single point, 2 runs (6 atoms): 5 s (75 k-points) and 13 s (648 k-points) on 4 vCPUs (AMD EPYC).", "PBEsol relaxation (6 atoms, 288 k-points, 5 steps): 16 s on 4 vCPUs (AMD EPYC).", "PBEsol+SOC DFPT electron–phonon coupling with its ground state, Boltzmann resistivity and Eliashberg equations (6 atoms, 432 k-points, 16-point q-mesh, 8,192-point fine k- and q-mesh): 3.2 h on 60 vCPUs (Intel Xeon).", "Together these used 190 vCPU-hours."]}}